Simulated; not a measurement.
{"formula": "Ni3Rh2Cu", "space_group": "Fddd", "property": "magnetic ground state among collinear orders", "method": {"name": "r²SCAN", "program": "dft", "known_error": "On metals of V to Ni other than oxides and halides in our tests, it told rightly whether a magnet has a net moment or is an antiferromagnet in 82 of 96, made strong magnets' net moments 14% too large on average, and gave moments to 13 of 22 that have no magnetic order. Its competing phases and elements may have used any of our builds. Put on one zero, their energies agreed within 0.13 meV per atom in nine of ten, but about one magnetic run in fifty ended in another state."}, "notes": ["The moments are spins alone, and a site's is that within a sphere whose radius is about 0.4 of its atom's shortest bond.", "A label such as Ni1 counts that element's sites, in the structure's order.", "Moments that are too large can reverse the polarisation's sign, as they do in iron.", "In our tests r²SCAN made most magnetic metals' net moments too large, a few by over half. A weak moment can be several times too large, and even a large one may not be real."], "caution": "Some of these results are doubtful; see the notes after them.", "values": {"magnetic_order": "ferromagnetic", "kind_of_order_is_decided_in_this_method": true, "net_moment_μB_per_formula_unit": 3.94, "magnetisation_T": 0.64, "site_moments_μB": {"Ni1": 0.74, "Ni2": 0.94, "Rh": 0.74, "Cu": 0.1}, "spin_polarisation_at_fermi_level_percent": -66, "list_of_orders": [{"order": "parallel spins", "energy_meV_per_magnetic_atom": 0}, {"order": "spins opposed in half of the Ni2–Ni2 pairs at 2.56 Å, 1/3 of the Ni1–Rh pairs at 2.56 Å and 1/4 of the Ni2–Rh pairs at 2.57 Å (0.3 to 0.7 μB on Ni and 0.3 μB on Rh)", "energy_meV_per_magnetic_atom": 58}, {"order": "spins opposed in half of the Ni2–Ni2 pairs at 2.56 Å (0.7 μB on only 2/3 of the Ni and no moment on Rh)", "energy_meV_per_magnetic_atom": 58}]}, "structure": {"origin_choice": 2, "cell": {"a": 5.155, "b": 7.263, "c": 15.325}, "sites": [["Ni", "8a", 0.125, 0.125, 0.125], ["Ni", "16g", 0.125, 0.125, 0.4589], ["Rh", "16g", 0.125, 0.125, 0.2928], ["Cu", "8b", 0.125, 0.125, 0.625]], "relaxed_in": "r²SCAN", "starting_structure": "a calculated one from the Alexandria database"}, "ground_state": {"method": "r²SCAN", "program": "dft", "energy_above_hull_meV_per_atom": 40}, "notes_on_the_results": {"notes": ["By their coarse meshes of k-points, the list's energies can be several meV off.", "The polarisation is averaged over about 0.1 eV, and is negative since it favours the minority spin.", "This is the lowest state found from 18 collinear starts. The list's distances and energies, per Ni or Rh atom, are from rougher runs with fewer k-points, on the structure relaxed from parallel spins. With the two compared states relaxed and with the full k-points, the best other state lies 53 meV per Ni or Rh atom higher. The list leaves out further states, from +59 up.", "The ground state leaves out spin–orbit coupling, which is strong on Rh, and can change or remove the moments, and with them the order and any gap."]}}